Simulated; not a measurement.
{"formula": "Sc3PtAl3Si2", "space_group": "P-62m", "property": "Bader charges", "method": {"name": "r²SCAN, with Bader's analysis of the density", "program": "our DFT code", "known_error": "In our tests on over 100 crystals, our DFT code's and VASP's mean charges of an element differed by 0.01 e in the median, and by about 0.3 e at most, in perchlorates, where our DFT code's match a calculation with all the electrons."}, "notes": ["A Bader charge is not an oxidation state: in a salt it's usually smaller, and in an alloy it also counts how the atoms share the space.", "Our own script averages the atoms' charges, and gives any maximum of the density on a bond between two like atoms of a non-metal or metalloid to those atoms.", "Electrons between the atoms, as in an electride, count as an atom's unless the density has a maximum there.", "The values leave out spin–orbit coupling."], "values": {"mean_charges_e": {"Sc": 1.51, "Pt": -4.12, "Al": 1.6, "Si": -2.61}, "mean_basin_volumes_Å3": {"Sc": 11.4, "Pt": 35.5, "Al": 8.4, "Si": 29.5}}, "structure": {"cell": {"a": 6.62, "c": 4.053}, "sites": [["Sc", "3f", 0.4195, 0, 0], ["Pt", "1a", 0, 0, 0], ["Al", "3g", 0.7575, 0, 0.5], ["Si", "2d", "1/3", "2/3", 0.5]], "relaxed_in": "r²SCAN", "starting_structure": "a calculated one from the Open Quantum Materials Database"}, "ground_state": {"method": "r²SCAN", "program": "our DFT code", "energy_above_hull_meV_per_atom": 0, "magnetic_order": "none"}, "run_times": {"this_property": ["Our DFT code, r²SCAN single point with Bader charges (9 atoms, 768 k-points): 21 s on 4 vCPUs (AMD EPYC)."]}}